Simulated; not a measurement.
{"formula": "Tl2CuCdF6", "space_group": "I4/mmm", "property": "relaxed structure and formation energy", "method": {"name": "r²SCAN+U (U = 3 eV on Cu)", "program": "our DFT code", "known_error": "On oxides, oxysalts and halides of mono- and divalent Cu in our tests, each left out of the fit of its elements' energies, it missed measured formation enthalpies by 0.02 eV per atom on average. Its competing phases and elements may have used any of our builds. Put on one zero, their energies agreed within 0.13 meV per atom in nine of ten, but about one magnetic run in fifty ended in another state."}, "notes": ["A learned potential took the relaxation's first steps, and DFT finished it. No distortion of lower symmetry was looked for, except any that an order of spins or orbitals brings, so the crystal may be unstable against one.", "The values with spin–orbit coupling rest on a further run, with no atom moved and the spins started along c. All the others leave it out. In our tests on six compounds, our DFT code and VASP differed by 0.01 eV per atom on average in the coupling's effect on the formation energy.", "The hull is built from a list of measured and predicted phases of these elements, in the same method. Most of those were relaxed by a learned potential and then loosely by DFT, which in a few left the potential's cell as it was.", "The energies of the metals with a U, and of O₂, F₂ and Cl₂, each have a shift that is fitted to measured formation enthalpies.", "A label such as F1 counts that element's sites, in the structure's order.", "The formation energy is relative to hcp Tl, Cu's fitted energy, hcp Cd and F₂'s fitted energy.", "Our list of phases has no other structure of this formula, so none was compared.", "Its gap is called direct or indirect in the zone of the magnetic cell, which is twice as large as the crystal's primitive cell and folds its bands.", "In our tests on five chlorides and bromides, the gap in r²SCAN with a U was up to 1.5 eV too narrow. We have tested no fluoride, whose gap may be several eV too narrow.", "r²SCAN+U can choose the wrong magnetic order, or give one to a crystal that really has none.", "Where Cu is beyond divalent, the gap and the moments can be false: r²SCAN with a U gave both to LaCuO₃, whose films are paramagnetic metals (Wang et al., arXiv:2504.07369, 2025)."], "caution": "Some of these results are doubtful; see the notes after them.", "structure": {"cell": {"a": 5.899, "c": 8.902}, "sites": [["Tl", "4d", 0, 0.5, 0.25], ["Cu", "2a", 0, 0, 0], ["Cd", "2b", 0, 0, 0.5], ["F", "4e", 0, 0, 0.2555], ["F", "8h", 0.2311, 0.2311, 0]], "relaxed_in": "r²SCAN+U (U = 3 eV on Cu)", "before_relaxation": {"source": "a calculated one from the Alexandria database", "space_group": "I4/mmm", "cell": {"a": 5.984, "c": 9.22}, "sites": [["Tl", "4d", 0, 0.5, 0.25], ["Cu", "2a", 0, 0, 0], ["Cd", "2b", 0, 0, 0.5], ["F", "4e", 0, 0, 0.2621], ["F", "8h", 0.2294, 0.2294, 0]]}}, "values": {"formation_energy_eV_per_atom": -2.102, "energy_above_hull_meV_per_atom": 5, "band_gap_eV": 2.7, "gap_is_direct": true, "least_direct_gap_eV": 2.7, "density_g_per_cm3": 7.49, "volume_Å3_per_atom": 15.49, "magnetic_order": "antiferromagnetic", "kind_of_order_is_decided_in_this_method": true, "net_moment_μB_per_formula_unit": 0.0, "formation_energy_with_spin_orbit_eV_per_atom": -2.061, "band_gap_with_spin_orbit_eV": 2.7, "dimensions_of_bonding": 3, "is_polar": false, "nearest_neighbours_Å": {"Cu–F": 1.93, "Cd–F": 2.18, "Tl–F": 2.95}, "neighbours": {"Tl": "12 F (4 at 2.95 and 8 at 3.05 Å) [TlF₁₂ cuboctahedron]", "Cu": "6 F (4 at 1.93 and 2 at 2.27 Å) [CuF₆ octahedron, uneven bonds]", "Cd": "6 F (2 at 2.18 and 4 at 2.24 Å) [CdF₆ octahedron]", "F1": "1 Cd at 2.18 Å, 1 Cu at 2.27 Å (Cd–F–Cu 180°) and 4 Tl at 2.95 Å", "F2": "1 Cu at 1.93 Å, 1 Cd at 2.24 Å (Cu–F–Cd 180°) and 4 Tl at 3.05 Å"}, "shortest_distances_of_other_pairs_Å": {"Tl–Cu": 3.69, "Tl–Cd": 3.69}, "lowest_mixture_of_other_formulas": [{"formula": "Tl2CuF4", "space_group": "Cmce", "share_of_atoms": 0.7, "formation_energy_eV_per_atom": -1.934, "structure_is_from": "our own calculations"}, {"formula": "CdF2", "space_group": "Fm-3m", "share_of_atoms": 0.3, "formation_energy_eV_per_atom": -2.509, "structure_is_from": "the Materials Project"}], "energy_above_that_mixture_meV_per_atom": 5}, "notes_on_the_results": {"notes": ["Through its 12 F, Tl shares faces with 6 Tl, 4 Cu and 4 Cd, and corners with 12 Tl. Through its 6 F, Cu shares faces with 8 Tl, and corners with 6 Cd. Through its 6 F, Cd shares faces with 8 Tl, and corners with 6 Cu.", "Occupations of the d shells' natural orbitals, out of 1 for each spin, with U = 3 eV on Cu: Cu, majority 1.00 × 3, 0.99 × 2 and minority 1.00 × 3, 0.99, 0.21.", "The electrons with a U may settle in several states, and this is the lowest that a search found in this cell."]}, "run_times": {"relaxation_and_ground_state": ["The learned potential PET-MAD, first guess at the structure, which DFT may not use (10 atoms): 12 s on 4 vCPUs (AMD EPYC).", "Our DFT code, r²SCAN+U single point, 10 runs: from 7 s (10 atoms, 75 k-points, light settings) to 38 s (20 atoms, 32 k-points, spin-polarised, light settings) on 4 vCPUs (Intel Xeon), summing to 3.4 min.", "Our DFT code, r²SCAN+U search for the lowest filling of the orbitals, 2 runs (spin-polarised, light settings): 23 s (20 atoms, 8 k-points) and 35 s (10 atoms, 16 k-points) on 4 vCPUs (Intel Xeon).", "Our DFT code, r²SCAN+U relaxation (10 atoms, 75 k-points, spin-polarised, 6 steps): 30 s on 4 vCPUs (Intel Xeon).", "Our DFT code, r²SCAN+U relaxation, 3 runs (spin-polarised, 2 steps): from 6 s (10 atoms, 245 k-points) to 42 s (20 atoms, 216 k-points) on 16 vCPUs, summing to 64 s.", "Our DFT code, r²SCAN+U single point with band energies, 3 runs (20 atoms, spin-polarised): from 11 s (32 k-points, bands at 11 k-points) to 52 s (216 k-points, bands at 58 k-points) on 16 vCPUs (Intel Xeon), summing to 95 s.", "Our DFT code, r²SCAN+U+SOC single point with band energies (20 atoms, 32 k-points, bands at 11 k-points): 43 s on 16 vCPUs (Intel Xeon).", "Together these used 74 vCPU-minutes."]}}